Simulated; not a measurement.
{"what": "The passage of one Bi atom through monolayer 1H-MoTe₂ with O in place of one Te of the upper face.", "series": ["Metals through monolayer 1H-MoTe₂ with O in place of one Te of the upper face (the metal changes)", "Bi through openings in monolayer 1H-MoTe₂ (the opening changes)", "Bi through sheets with O in place of one chalcogen of the upper face (the sheet changes)"], "method": "Plane-wave PAW DFT in our DFT code, with a smooth cutoff about 540 eV, Gaussian smearing of 0.01 eV, a dipole correction and a search for lower electronic states at each minimum and top. Structures, and every value that names no other method, are from r²SCAN+rVV10 on Γ alone, at its own lattice constant. The values of HSE06+rVV10, rev-vdW-DF2, RPBE are single points at those structures, and not their own minima or saddles. HSE06's rVV10 has our DFT code's own fitted damping. RPBE has no dispersion. Each value under energies includes the change that r²SCAN+rVV10 gave on a Γ-centred 3×3 k-mesh. The periodic cell is neutral, with one guest, and the sheet free-standing, with no substrate, metal film or field. Energies are static, with no zero-point or thermal terms, and with collinear spin and no spin–orbit coupling.", "search": "The learned potential PET-MAD-S 1.6 proposed the structures: it dropped the atom on up to ten spots of each face (or of one, where they're alike) and put it at 16 random places in the sheet, all within 2.6 Å of the defect's middle, and relaxed 13 ways through, of which 2 had their minima relaxed in DFT. The minima and tops given here were then relaxed in r²SCAN+rVV10, with every atom free and the cell fixed, the tops by a climbing elastic band. The atom was also dropped into the widest channel in r²SCAN+rVV10 itself. The path is the lowest over all those hops, which may be joined through copies by symmetry. Hops that looked far lower than the highest weren't climbed. No path was tried on which the atom stays behind in place of one of the sheet's, so a lower route may exist.", "lab_check": "The barriers are unchecked, as we found no measured one for a metal's passage through a known opening. Against related measurements, mostly on supported sheets or bulk crystals, r²SCAN+rVV10 missed two of our marks. Taking a top under the free atom's energy plus 0.3 eV as passable, it gave 4 of 5 reported outcomes (3 of them inferred with DFT's help), but not the only one that was blocked, Au at bilayer silica. For K on graphene it gave a binding 46% (0.46 eV) stronger, and a height just over 7% lower, than those on graphite, against marks of 25% and 7%. It met our marks on 6 bond lengths in graphene's holes (1.2% off on average; 4 are EXAFS fits of N-doped carbon powders) and on adatoms' sites and magnetism (5 of 6 right, but not Co's site).", "known_errors": "The search can miss a lower path or minimum. A second one, with other random starts and twice the effort, moved 5 of 58 random cases' barriers by over 0.1 eV: one down by 0.4 eV (53%), and four up by 8 to 14%. Another learned potential led DFT to a barrier over 0.1 eV lower in 2 of 27 (by 4 to 5%), and to such a deeper minimum in 1 of 28 (by 7% of its binding). Cells about twice as large moved 10 barriers by 0.05 eV on average (1.5% of their mean, but 45% of the smallest), and their binding energies by up to 7%, though the cases that depend most on the k-mesh weren't among them. In 4 cases VASP, on the same structures, differed by up to 0.02 eV in the barrier (at most 8%) and up to 0.13 eV in the binding energy (29% of that one).", "definitions": "A minimum counts if the guest has pulled none of the sheet's atoms from its place and lies within 3.4 Å of the defect's axis, or else only where no other was found. A landing is the lowest such one that an atom dropped from that side relaxed into, which can lie within the sheet, or at which the proposed paths stopped at over 2.3 Å from the middle on that side, if the way from there has the same top. A barrier is the path's top over that landing, so it leaves out the energy to get away again afterwards. The binding energy is the free atom's and the empty sheet's, less that of the deepest minimum that counts, which needn't lie on the path. A height is over the sheet's middle plane, as that lies about the atom. The solid metal is rhombohedral Bi.", "empty_sheet": {"cell": "Mo21O1Te41", "unstrained_lattice_constant_A": 3.54, "faces_are_alike": false, "widest_straight_channel_radius_to_the_nuclei_A": 1.92, "cell_moment_muB": {"r²SCAN+rVV10": 0.0, "HSE06+rVV10": 0.0, "rev-vdW-DF2": 0.0, "RPBE": 0.0}, "highest_filled_and_lowest_empty_level_from_the_upper_vacuum_eV": {"r²SCAN+rVV10": [-5.13, -4.0], "HSE06+rVV10": [-5.37, -3.89]}, "about": "This is the lowest form that was found from starts near the plain cut. One whose atoms have hopped to other sites could be lower.", "largest_move_as_the_opening_relaxed_A": 0.35}, "free_atom_moment_muB": {"r²SCAN+rVV10": 3.0, "HSE06+rVV10": 3.0, "rev-vdW-DF2": 3.0, "RPBE": 3.0}, "outcome": "In r²SCAN+rVV10 the cell's moment is 3 μB at the upper landing and 1 at the top, so the barrier assumes that the spin changes freely on the way.", "energies": {"barrier_from_above_eV": {"r²SCAN+rVV10": 3.22, "HSE06+rVV10": 2.68, "rev-vdW-DF2": 2.9, "RPBE": 3.18}, "barrier_from_below_eV": {"r²SCAN+rVV10": 3.0, "HSE06+rVV10": 2.46, "rev-vdW-DF2": 2.71, "RPBE": 3.19}, "binding_energy_eV": {"r²SCAN+rVV10": 0.59, "HSE06+rVV10": 0.68, "rev-vdW-DF2": 0.63, "RPBE": -0.02}, "top_over_the_free_atom_eV": {"r²SCAN+rVV10": 2.64, "HSE06+rVV10": 2.0, "rev-vdW-DF2": 2.27, "RPBE": 3.2}, "deepest_minimum_over_the_solid_metal_eV": {"r²SCAN+rVV10": 1.96}, "top_over_the_solid_metal_eV": {"r²SCAN+rVV10": 5.18}, "deepest_minimum_over_an_adatom_on_the_perfect_sheet_eV": {"r²SCAN+rVV10": -0.21, "HSE06+rVV10": -0.21, "rev-vdW-DF2": -0.18, "RPBE": 0.02}, "top_over_an_adatom_on_the_perfect_sheet_eV": {"r²SCAN+rVV10": 3.01, "HSE06+rVV10": 2.47, "rev-vdW-DF2": 2.72, "RPBE": 3.2}}, "agreement": {"barrier_from_above": "The 4 functionals span 0.54 eV (17% of r²SCAN+rVV10's value), and agree on the sign.", "binding_energy": "The 4 functionals span 0.70 eV (119% of r²SCAN+rVV10's value), and differ in sign.", "top_over_the_free_atom": "The 4 functionals span 1.20 eV (45% of r²SCAN+rVV10's value), and agree on the sign."}, "rates": {"about": "log₁₀ of the passages a second of an atom at the upper landing, by Arrhenius's law with an assumed, and not calculated, attempt frequency of 10¹³ per second. It leaves out getting away on the far side, and the atom's leaving by easier ways.", "at_100_C": {"r²SCAN+rVV10": -30.5, "HSE06+rVV10": -23.2, "rev-vdW-DF2": -26.2, "RPBE": -29.9, "spread_in_decades": 7.3}, "at_400_C": {"r²SCAN+rVV10": -11.1, "HSE06+rVV10": -7.1, "rev-vdW-DF2": -8.7, "RPBE": -10.8, "spread_in_decades": 4.0}}, "landing_from_above": {"height_A": 4.06, "nearest_neighbours_A": {"O": [2.94]}, "guest_hirshfeld_moment_muB": 2.36, "guest_bader_charge_e": 0.17, "largest_move_of_a_sheet_atom_A": 0.01, "cell_moment_muB": {"r²SCAN+rVV10": 3.0, "HSE06+rVV10": 3.0, "rev-vdW-DF2": 3.0, "RPBE": 3.0}, "highest_filled_and_lowest_empty_level_from_the_upper_vacuum_eV": {"r²SCAN+rVV10": [-5.09, -4.0], "HSE06+rVV10": [-5.31, -3.89]}}, "landing_from_below": {"height_A": -4.73, "nearest_neighbours_A": {"Te": [3.58, 3.58, 3.59]}, "guest_hirshfeld_moment_muB": 2.38, "guest_bader_charge_e": 0.08, "largest_move_of_a_sheet_atom_A": 0.03, "cell_moment_muB": {"r²SCAN+rVV10": 3.0, "HSE06+rVV10": 3.0, "rev-vdW-DF2": 3.0, "RPBE": 3.0}, "highest_filled_and_lowest_empty_level_from_the_upper_vacuum_eV": {"r²SCAN+rVV10": [-4.97, -4.01], "HSE06+rVV10": [-5.18, -3.9]}}, "top_of_the_path": {"height_A": -1.81, "nearest_neighbours_A": {"Mo": [2.76], "Te": [2.77, 2.77, 3.05]}, "guest_hirshfeld_moment_muB": 0.02, "guest_bader_charge_e": 0.32, "sheet_bonds_opened": ["Mo–Te from 2.74 to 3.85 Å", "Mo–Te from 2.73 to 4.74 Å"], "sheet_bonds_made": ["Mo–Te from 4.30 to 3.10 Å"], "largest_move_of_a_sheet_atom_A": 1.09, "cell_moment_muB": {"r²SCAN+rVV10": 1.0, "HSE06+rVV10": 1.0, "rev-vdW-DF2": 1.0, "RPBE": 1.0}, "highest_filled_and_lowest_empty_level_from_the_upper_vacuum_eV": {"r²SCAN+rVV10": [-4.63, -4.35], "HSE06+rVV10": [-4.88, -4.33]}, "energy_of_bending_the_sheet_alone_eV": 5.2}, "path": {"about": "From above to below, in r²SCAN+rVV10, without the finer mesh. Energies count from the landing from above, and the images' include the smearing's entropy.", "steps": [{"minimum_eV": 0.0, "height_A": 4.06, "nearest_neighbours_A": {"O": [2.94]}}, {"hop": "not climbed, as it looked far lower than the highest"}, {"minimum_eV": 1.11, "height_A": 2.56, "nearest_neighbours_A": {"O": [2.69], "Mo": [2.76], "Te": [2.86, 2.91]}}, {"hop": "climbed", "top_eV": 2.22, "images_height_A": [2.56, 2.18, 1.78, 1.22, 0.59, 0.17], "images_eV": [1.11, 1.54, 2.09, 2.22, 1.94, 1.71], "images_cell_moment_muB": [1.0, 1.0, 1.0, 1.0, 1.0, 1.0]}, {"minimum_eV": 1.71, "height_A": 0.17, "nearest_neighbours_A": {"Mo": [2.66, 2.73, 2.91], "Te": [2.82, 2.82]}}, {"hop": "climbed", "top_eV": 3.09, "images_height_A": [0.17, -0.39, -1.06, -1.81, -2.52, -3.09, -3.72, -4.32, -4.47], "images_eV": [1.71, 2.41, 2.9, 3.09, 2.61, 2.11, 1.31, 0.44, 0.29], "images_cell_moment_muB": [1.0, 1.0, 1.0, 1.0, 1.0, 1.0, 1.0, 1.0, 1.0]}, {"minimum_eV": 0.29, "height_A": -4.47, "nearest_neighbours_A": {"Te": [2.79]}}, {"hop": "not climbed, as it looked far lower than the highest"}, {"minimum_eV": 0.29, "height_A": -4.47, "nearest_neighbours_A": {"Te": [2.79]}}, {"hop": "climbed", "top_eV": 0.46, "images_height_A": [-4.47, -4.45, -4.52, -4.77, -4.73], "images_eV": [0.29, 0.31, 0.46, 0.23, 0.22], "images_cell_moment_muB": [1.0, 1.0, 3.0, 3.0, 3.0]}, {"minimum_eV": 0.22, "height_A": -4.73, "nearest_neighbours_A": {"Te": [3.58, 3.58, 3.59]}}], "crosses_this_far_from_the_axis_A": 2.0, "higher_paths_tops_eV": [3.13]}, "structures": {"about": "Cartesian positions in Å, from r²SCAN+rVV10, of the guest and of 24 of the sheet's atoms about its way.", "cell": [[15.928, 3.065, 0.0], [-10.619, 12.261, 0.0], [0.0, 0.0, 18.0]], "empty": ["Mo -1.58 0.92 -0.10", "O 0.00 0.00 0.85", "Te 0.00 0.00 -2.14", "Te -1.72 2.95 1.76", "Te -1.78 3.04 -1.80", "Mo 3.52 -2.03 -0.02", "Mo 1.58 0.91 -0.10", "Te 3.41 0.01 1.76", "Te 3.52 0.02 -1.80", "Mo 0.00 4.06 -0.02", "Te 1.72 2.94 1.76", "Te 1.78 3.03 -1.80", "Mo 5.28 1.04 0.02", "Mo 3.54 4.05 0.02", "Te 5.30 3.05 1.84", "Te 5.32 3.07 -1.77", "Mo -3.52 -2.03 -0.02", "Te -1.69 -2.96 1.76", "Te -1.75 -3.06 -1.80", "Te -3.40 0.02 1.76", "Te -3.52 0.02 -1.80", "Mo 0.00 -1.82 -0.10", "Te 1.69 -2.96 1.76", "Te 1.74 -3.06 -1.80"], "landing_from_above": ["Bi 0.00 0.00 3.80", "Mo -1.58 0.92 -0.11", "O 0.00 0.00 0.86", "Te 0.00 0.00 -2.15", "Te -1.72 2.94 1.76", "Te -1.78 3.04 -1.80", "Mo 3.52 -2.03 -0.01", "Mo 1.59 0.91 -0.11", "Te 3.40 0.01 1.76", "Te 3.52 0.01 -1.80", "Mo 0.00 4.06 -0.01", "Te 1.72 2.93 1.76", "Te 1.78 3.04 -1.80", "Mo 5.28 1.04 0.02", "Mo 3.54 4.05 0.02", "Te 5.30 3.05 1.83", "Te 5.32 3.07 -1.77", "Mo -3.52 -2.03 -0.01", "Te -1.69 -2.95 1.76", "Te -1.75 -3.06 -1.80", "Te -3.40 0.02 1.76", "Te -3.52 0.02 -1.80", "Mo 0.00 -1.83 -0.11", "Te 1.68 -2.95 1.76", "Te 1.74 -3.06 -1.80"], "landing_from_below": ["Bi 2.06 -1.18 -4.83", "Mo -1.58 0.92 -0.09", "O 0.00 0.00 0.84", "Te -0.01 0.01 -2.16", "Te -1.72 2.95 1.76", "Te -1.78 3.04 -1.80", "Mo 3.52 -2.03 -0.02", "Mo 1.58 0.91 -0.11", "Te 3.41 0.01 1.75", "Te 3.53 0.02 -1.80", "Mo 0.00 4.06 -0.02", "Te 1.71 2.93 1.75", "Te 1.78 3.04 -1.81", "Mo 5.29 1.04 0.03", "Mo 3.54 4.05 0.02", "Te 5.30 3.05 1.84", "Te 5.33 3.07 -1.77", "Mo -3.52 -2.03 -0.02", "Te -1.69 -2.96 1.75", "Te -1.75 -3.06 -1.81", "Te -3.40 0.02 1.77", "Te -3.52 0.03 -1.79", "Mo -0.01 -1.82 -0.11", "Te 1.69 -2.95 1.75", "Te 1.74 -3.07 -1.79"], "top_of_the_path": ["Bi 1.74 0.32 -2.12", "Mo -1.80 0.73 -0.22", "O -0.11 -0.15 0.51", "Te -0.89 -0.39 -2.65", "Te -1.55 2.79 1.72", "Te -1.66 3.05 -1.65", "Mo 3.58 -2.11 -0.32", "Mo 0.84 1.58 0.17", "Te 3.20 0.18 1.23", "Te 4.44 -0.29 -2.29", "Mo 0.10 4.34 0.13", "Te 1.82 3.25 2.02", "Te 1.76 3.35 -1.74", "Mo 5.47 1.02 -0.08", "Mo 3.56 4.14 0.12", "Te 5.31 2.98 1.85", "Te 5.33 3.14 -1.74", "Mo -3.56 -2.07 -0.03", "Te -1.64 -2.96 1.66", "Te -1.92 -3.28 -1.88", "Te -3.43 -0.05 1.79", "Te -3.81 -0.04 -1.86", "Mo -0.11 -1.99 -0.37", "Te 1.71 -2.84 1.51", "Te 1.73 -3.20 -2.02"]}, "run_times": ["relaxation with r²SCAN+rVV10 in our DFT code (3 atoms): 9 s on 8 vCPUs (AMD EPYC).", "starting structures, relaxed by the learned potential PET-MAD-S 1.6 (63 atoms): 37 s on 4 vCPUs (AMD EPYC).", "r²SCAN+rVV10 relaxations in our DFT code, with searches for lower electronic states, 21 runs (63 to 64 atoms): 151 to 2,075 s each on 16 vCPUs (AMD EPYC, AMD EPYC 9755, Intel Xeon).", "a search for resting places and paths, by the learned potential PET-MAD-S 1.6 (64 atoms): 1,627 s on 8 vCPUs (AMD EPYC).", "r²SCAN+rVV10 climbing elastic band in our DFT code, with a search for lower electronic states at its top, 6 runs (64 atoms): 2,290 to 10,184 s each on 16 vCPUs (AMD EPYC, Intel Xeon).", "single points in our DFT code, with searches for lower electronic states, by r²SCAN+rVV10, rev-vdW-DF2, RPBE, 5 runs (1 to 64 atoms): 77 to 2,814 s each on 16 vCPUs (AMD EPYC, Intel Xeon).", "HSE06+rVV10 single point in our DFT code, started from r²SCAN+rVV10's, with searches for lower electronic states, 3 runs (64 atoms): 55 to 114 s each on one H100.", "single points in our DFT code, with searches for lower electronic states, by r²SCAN+rVV10 (63 atoms): 844 s on 16 vCPUs (AMD EPYC).", "HSE06+rVV10 single point in our DFT code, started from r²SCAN+rVV10's, with searches for lower electronic states, 2 runs (1 to 63 atoms): 13 to 50 s each on one H200.", "r²SCAN+rVV10 relaxation of the solid metal in our DFT code (2 atoms): 20 s on 8 vCPUs (AMD EPYC)."]}